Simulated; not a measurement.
{"formula": "MgAg2Ga6", "space_group": "P2_1/c", "property": "band gap", "method": {"name": "HSE06, without phonons or spin–orbit coupling", "program": "dft", "known_error": "In our tests HSE06 closed several narrow gaps, of up to 0.3 eV, and an optical one of 0.75 eV. A zero can also be false where the real crystal has a lower symmetry."}, "structure": {"cell": {"a": 5.44, "b": 7.015, "c": 9.705, "beta": 115.48}, "sites": [["Mg", "2a", 0, 0, 0], ["Ag", "4e", 0.3585, 0.0895, 0.8521], ["Ga", "4e", 0.1339, 0.0681, 0.3214], ["Ga", "4e", 0.2602, 0.6184, 0.0849], ["Ga", "4e", 0.4977, 0.2203, 0.6202]], "relaxed_in": "r²SCAN", "starting_structure": "a calculated one from the Alexandria database"}, "values": {"band_gap_eV": 0.0}, "ground_state": {"method": "r²SCAN", "program": "dft", "energy_above_hull_meV_per_atom": 107, "band_gap_eV": 0.0, "magnetic_order": "none"}, "run_times": {"this_property": ["HSE06 single point with band energies (18 atoms, 40 k-points, bands at 11 k-points): 94 s on 16 vCPUs (Intel Xeon)."]}}